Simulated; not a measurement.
{"formula": "HfAu6Zn", "space_group": "C2/m", "property": "electric field gradients and quadrupole couplings", "method": {"name": "r²SCAN", "program": "dft", "known_error": "These runs use's own PAW data, which differ from the ground state's."}, "notes": ["The gradients are for atoms at rest. Vzz is the tensor's principal value of largest size. A coupling is the size of eQVzz/h, for the isotope's tabulated quadrupole moment Q (Stone, IAEA, INDC(NDS)-0833, 2021). A site's number counts its element's sites in the structure's order.", "Spin–orbit coupling is left out, which can move the gradients at and beside Hf and Au. In our tests it moved some heavy elements' by next to nothing, and Bi's in Bi₂Se₃ by over half."], "caution": "Some of these results are doubtful; see the notes after them.", "values": {"sites": {"Hf": {"Vzz_1e21_V_per_m2": 4.24, "asymmetry": 0.56, "isotope": "177Hf", "quadrupole_coupling_size_MHz": 345, "highest_NQR_line_MHz": 71.6}, "Au1": {"Vzz_1e21_V_per_m2": 6.98, "asymmetry": 0.04, "Vzz_axis": "at 72° to its shortest bond (to Zn)", "isotope": "197Au", "quadrupole_coupling_size_MHz": 92.3, "highest_NQR_line_MHz": 46.2}, "Au2": {"Vzz_1e21_V_per_m2": -3.62, "asymmetry": 0.27, "Vzz_axis": "at 87° to its shortest bond (to Au)", "isotope": "197Au", "quadrupole_coupling_size_MHz": 47.8, "highest_NQR_line_MHz": 24.2}, "Au3": {"Vzz_1e21_V_per_m2": -6.06, "asymmetry": 0.03, "Vzz_axis": "at 83° to its shortest bond (to Zn)", "isotope": "197Au", "quadrupole_coupling_size_MHz": 80.1, "highest_NQR_line_MHz": 40.1}, "Zn": {"Vzz_1e21_V_per_m2": -2.69, "asymmetry": 0.5, "isotope": "67Zn", "quadrupole_coupling_size_MHz": 7.94, "highest_NQR_line_MHz": 2.28}}}, "structure": {"cell": {"a": 9.203, "b": 4.173, "c": 7.971, "beta": 114.95}, "sites": [["Hf", "2a", 0, 0, 0], ["Au", "4i", 0.2351, 0, 0.3732], ["Au", "4i", 0.2543, 0, 0.874], ["Au", "4i", 0.4936, 0, 0.2574], ["Zn", "2c", 0, 0, 0.5]], "relaxed_in": "r²SCAN", "starting_structure": "a calculated one from the Alexandria database"}, "ground_state": {"method": "r²SCAN", "program": "dft", "energy_above_hull_meV_per_atom": 40, "magnetic_order": "none"}, "notes_on_the_results": {"notes": ["By Löwdin's projections in the DFT code, Au1's d orbitals hold 9.72 electrons, and dxy + dx²−y² − (dxz + dyz)/2 − dz² is +0.05, with z along the axis of Vzz; Au2's d orbitals hold 9.64 electrons, and dxy + dx²−y² − (dxz + dyz)/2 − dz² is +0.01, with z along the axis of Vzz; Au3's d orbitals hold 9.69 electrons, and dxy + dx²−y² − (dxz + dyz)/2 − dz² is −0.02, with z along the axis of Vzz. These counts move charge from anions to cations, so they compare only between sites with like neighbours, and to about 0.03 electron. A positive imbalance makes Vzz more positive, but uneven p orbitals, which aren't counted, often outweigh it.", "The gradient at Au1, Au2 and Au3 is less sure than the known error says. Those of linear gold(I) were 11 to 38% too small, and those of square-planar gold(III) up to 1.9 mm/s off, most of all where the measured one is near zero.", "At Hf and Zn, a coarser mesh of k-points may change the gradient by up to a quarter, or by 0.04 × 10²¹ V/m² where it is small."]}, "run_times": {"this_property": ["r²SCAN single point with electric field gradients (8 atoms, 2,880 k-points): 79 s on 16 vCPUs (Intel Xeon).", "r²SCAN single point with electric field gradients on a coarser k-mesh as a check (8 atoms, 1,536 k-points): 2.8 min on 4 vCPUs (Intel Xeon).", "r²SCAN single point (8 atoms, 720 k-points): 22 s on 16 vCPUs (AMD EPYC).", "Together these used 38 vCPU-minutes."]}}